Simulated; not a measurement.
{"fragment": "SiCl4", "formula": "SiCl4", "covered_by": "iPr-dad*, 1 in the cell, or 0.7 a nm²", "abbreviations": {"iPr-dad": "1,4-diisopropyl-1,4-diazabutadiene, C8H16N2"}, "face": "CoSi₂(111)", "about": "Part of a network of reactions for the thermal atomic layer deposition of CoSi2 on itself. The slab was cut from the crystal at rev-vdW-DF2's lattice (a = 5.349 Å), and is 10.7 Å thick, with its lowest 50% of atoms held and Si outermost. In rev-vdW-DF2 it had the lowest surface energy of 18 endings of 9 low-index faces that aren't polar, each in its smallest cell, at chemical potentials midway between those of the film's equilibria with its two neighbouring solids. In rev-vdW-DF2's tests of this slab with Cl, CO and an adatom, a finer k-mesh than the energies' moved an energy of adsorption by up to 0.02 eV (1.6%), a wider cell (where the site was the same) by 0.01 eV (1.2%), and more held layers by 0.09 eV (7.5%), where the percentages are of those energies' mean size.", "method": "Plane-wave PAW DFT in our DFT code. rev-vdW-DF2 made the structures and vibrations, from starts that learned potentials proposed, and r²SCAN+rVV10, optB88-vdW and RPBE are single points on those structures. optB88-vdW is close kin to rev-vdW-DF2, so their agreement shows little. RPBE has no dispersion, so it binds large fragments too weakly, to the slab and to each other. A star marks what is adsorbed. Energies are electronic, with no zero-point energy unless they say so. PET-MAD ran with D3 dispersion. The slab is Co48Si96, with its lowest 72 atoms held, in a cell of 1.49 nm² by 30 Å, with a dipole correction. Its k-mesh is 2×2 shifted for structures and 3×3 shifted for energies, which are extrapolated from a Gaussian smearing of 0.2 eV. Each energy had a search for lower electronic states. rev-vdW-DF2's also tested for a magnet, and the other methods have spin only where it found one. In a bond or a structure the slab's atoms are marked (s) and the layer's (l), and z is from the slab's highest atom under the layer alone. Atoms count as bonded within 1.22 times the sum of their covalent radii plus 0.1 Å, and hollows of different stacking aren't told apart. Wavenumbers are with the slab held still, so by the reduced mass the stretch of a bond to one of its atoms is too low, by up to about half where that atom is much the lighter. The layer is held still too, so the stretch of a heavy atom's bond to one of its light atoms can be several times too low. The layer's copies are spectators, and whatever the equation names is added to them. Every structure has that same count, which stay whole on the slab but are arranged anew, and its energy is taken against the layer alone, as its own search arranged it, which needn't be the lowest way. What is added can squeeze the spectators into the rest of a small cell, which can cost more than on a wide face at this coverage. Only a metal atom that is added, bare or in a complex, may bond to spectators, and not if one of its ligands is their like. Any other bond to one counts as another species, and so as another step. Whether such a layer would form, or last at a process's temperature, isn't tested here.", "the_layer_alone_in_rev-vdW-DF2": {"copies_by_their_bonds": {"N to 1 Co and 1 Si (×2)": 1}}, "known_errors": ["Against 9 binding energies of H, O and small molecules on Ru, Rh and Ir, derived from measurements, the mean absolute error was 0.33 eV (29% of the mean size) in rev-vdW-DF2, 0.49 (43%) in r²SCAN+rVV10, 0.33 (29%) in optB88-vdW and 0.29 (25%) in RPBE. In rev-vdW-DF2, all of them were too strong. RPBE's error is mostly that of NH₃ and two alkanes, which it binds too weakly or not at all. In rev-vdW-DF2, 7 differences between them of over 0.2 eV (0.61 on average) were 25% off, and 100% had the right sign. So rev-vdW-DF2 missed our pass mark (0.2 eV and 25%, with differences under 50% off and 85% right in sign). Trends between faces are barely tested. No measured case had a halogen, a precursor or a large ligand, or was on Mo or a compound.", "That check is of clean faces. Among spectators only two values were checked, water's binding among O on Ru and CO's barrier to burning among O on Rh (with 0.44 of a layer, against the measured 0.5), and the mean absolute error was 0.18 eV (20% of the mean size) in rev-vdW-DF2, 0.33 (37%) in r²SCAN+rVV10, 0.18 (21%) in optB88-vdW and 0.27 (30%) in RPBE. These are too few for a pass.", "A lower arrangement may exist. A fragment that is no step's reactant has seldom had such a start.", "Of 161 random states and tops on covered faces, a search twice as long from another seed found one lower by over 0.1 eV for 29 (18%), by 1.12 eV at most, and only a higher one for 25. It found one for 1 of the 2 that had none.", "In 14 random cases with no spin in the narrower cells, VASP's r²SCAN+rVV10 gave the saddles' heights over their two ends within 0.008 eV of this program's on average (1.0% of their mean size), and 0.04 eV at worst."], "search": "The learned potential PET-MAD relaxed 56 starts, and then 32 changes to the lowest. The starts brought the free molecule down onto the layer or into a hole in it, or took its poses from the clean face, so a lower form may lie behind a barrier. Another learned potential relaxed the lowest again. DFT relaxed 4 of the proposed structures.", "reaction": "SiCl4(g) → SiCl4*", "its_energy_eV": {"covered": {"rev-vdW-DF2": -0.52, "r²SCAN+rVV10": -0.53, "optB88-vdW": -0.68, "RPBE": 0.25, "range": "0.93 eV, 188% of their mean size (0.16 eV without RPBE)", "signs": "differ, but only by RPBE's"}, "clean": {"rev-vdW-DF2": -0.4, "r²SCAN+rVV10": -0.42, "optB88-vdW": -0.51, "RPBE": 0.22}}, "rise_from_the_clean_face_eV": {"rev-vdW-DF2": -0.12, "r²SCAN+rVV10": -0.11, "optB88-vdW": -0.17, "RPBE": 0.03, "range": "0.20 eV, 186% of their mean size (0.06 eV without RPBE)", "signs": "too near zero to tell"}, "in_rev-vdW-DF2": {"bonded": "it lies clear of the slab", "bonded_on_the_clean_face": "no bond to the slab", "bonds_to_the_slab_Å": "none, and the nearest contact is 3.70 Å", "own_bonds_Å": {"Cl1–Si2": 2.04, "Si2–Cl3": 2.04, "Si2–Cl4": 2.04, "Si2–Cl5": 2.04}, "bader_charge_e": -0.06, "bader_charges_e": {"Cl1": -0.73, "Si2": 2.86, "Cl3": -0.72, "Cl4": -0.73, "Cl5": -0.73}, "work_function_eV": {"the_layer_alone": 4.18, "with_it": 4.25}, "wavenumbers_cm-1": "13 17 28 36 36 41 139 141 203 206 207 392 577 581 584", "to_the_nearest_spectators_Å": ["Cl5–H(l) 3.24"], "structure_Å": "Cl1 0.00 0.00 3.24; Si2 -1.89 -0.33 3.91; Cl3 -1.89 -0.32 5.95; Cl4 -3.13 1.15 3.25; Cl5 -2.56 -2.13 3.25; H(l) -5.58 -1.13 3.86"}, "notes": ["Some of the clean face's values are from a cell of another width."], "run_times": ["a search for a fragment's layers with the learned potential PET-MAD (274 atoms): 5,647 s on 16 vCPUs (AMD EPYC).", "anneals by molecular dynamics, and relaxations with a learned potential, and not DFT (170 atoms): 119 s on one shared H100.", "relaxations with a learned potential, and not DFT, 2 runs (170 to 175 atoms): 2 s each on one shared H100.", "rev-vdW-DF2 relaxation of a slab in our DFT code, 9 runs (170 to 175 atoms): 352 to 687 s each on 16 vCPUs (AMD EPYC, Intel Xeon).", "rev-vdW-DF2 single point on a slab in our DFT code, with a search for lower electronic states, 4 runs (170 to 175 atoms): 105 to 1,217 s each on 16 vCPUs (AMD EPYC, Intel Xeon).", "a search for a fragment's poses with the learned potential PET-MAD (149 atoms): 877 s on 16 vCPUs (Intel Xeon).", "a search for a fragment's poses among spectators with the learned potential PET-MAD (175 atoms): 688 s on 16 vCPUs (AMD EPYC).", "r²SCAN+rVV10 single point on a slab in our DFT code, with a search for lower electronic states, 2 runs (170 to 175 atoms): 313 to 469 s each on 16 vCPUs (AMD EPYC, Intel Xeon).", "optB88-vdW single point on a slab in our DFT code, with a search for lower electronic states, 2 runs (170 to 175 atoms): 131 to 367 s each on 16 vCPUs (AMD EPYC, Intel Xeon).", "RPBE single point on a slab in our DFT code, with a search for lower electronic states, 2 runs (170 to 175 atoms): 78 to 94 s each on 16 vCPUs (AMD EPYC).", "rev-vdW-DF2 force constants of an adsorbate by finite differences in our DFT code (175 atoms): 833 s on 16 vCPUs (AMD EPYC)."]}